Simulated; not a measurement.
{"formula": "Ta3Ru4Sn", "space_group": "Pmmm", "property": "orbital make-up of the electronic states", "method": {"name": "r²SCAN, with Löwdin's projections of the states", "program": "our DFT code", "known_error": "In our tests on 61 crystals, our DFT code and VASP agreed within 0.05 eV on a centre and 1 point on a share nine times in ten, but another choice of orbitals often changes a share by 10 to 60% of itself, and typically moves a centre by 0.1 eV, or by 0.3 for an early metal's d and 0.7 for a metal's p."}, "notes": ["Our DFT code projects the states on free atoms' orbitals, made orthogonal by Löwdin's method, and our own script averages over energy, so counts and shares are approximate.", "A shell's centre is the mean energy of the middle 80% of its filled states, over all its element's atoms, and its marks are the means around their 10% and 90% points. Its count includes its share of the bonds, so a formally empty shell has one too.", "Energies are from the Fermi level, and states are counted down to −12 eV, or −17 for Ta 5d, Sn 5s and Sn 5p. A shell may have gaps between its marks, so its centre is a mean and needn't be a level. Weight in a distant band can pull a mark far out, and the centre too.", "Densities of states are of both spins, and are converged to about 5%, except beside narrow peaks and in dips. Those at the Fermi level are averaged over about 0.1 eV, so beside a steep edge they take in its tail.", "The rest of the states lies in shells that aren't named, such as most elements' outer s, or in no orbital, as between the atoms. Most metals' empty p shells aren't projected on, so their neighbours' counts and shares take in part of that weight.", "These states are calculated without spin–orbit coupling, which would split Sn 5p and Ta 5d."], "structure": {"cell": {"a": 3.383, "b": 4.328, "c": 8.672}, "sites": [["Ta", "1a", 0, 0, 0], ["Ta", "2r", 0, 0.5, 0.2457], ["Ru", "1f", 0.5, 0.5, 0], ["Ru", "1h", 0.5, 0.5, 0.5], ["Ru", "2s", 0.5, 0, 0.2458], ["Sn", "1c", 0, 0, 0.5]], "relaxed_in": "r²SCAN", "starting_structure": "a calculated one from the Alexandria database"}, "values": {"filled_shells": {"Ta 5d": {"electrons_per_atom": 3.7, "centre_eV": -3.59, "lower_mark_eV": -5.7, "upper_mark_eV": -0.9}, "Ru 4d": {"electrons_per_atom": 7.4, "centre_eV": -3.32, "lower_mark_eV": -5.4, "upper_mark_eV": -1.4}, "Sn 5s": {"electrons_per_atom": 1.2, "centre_eV": -9.2, "lower_mark_eV": -10.8, "upper_mark_eV": -3.6}, "Sn 5p": {"electrons_per_atom": 2.7, "centre_eV": -4.75, "lower_mark_eV": -7.0, "upper_mark_eV": -1.9}}, "states_at_the_fermi_level_per_eV_per_atom": 0.76, "mean_states_per_eV_per_atom_in_ranges_from_the_fermi_level": {"−1.5 to 0 eV": 0.43, "−0.3 to 0 eV": 0.66, "0 to 0.3 eV": 0.88, "0 to 1.5 eV": 1.17}, "shares_at_the_fermi_level_percent": {"Ru 4d": 46, "Ta 5d": 43, "Sn 5p": 2, "Sn 5s": 2, "the rest": 7}, "states_at_the_fermi_level_per_eV_per_atom_of_its_element": {"Ta 5d": 0.87, "Ru 4d": 0.69, "Sn 5s": 0.13, "Sn 5p": 0.14}}, "ground_state": {"method": "r²SCAN", "program": "our DFT code", "energy_above_hull_meV_per_atom": 86, "magnetic_order": "none"}, "notes_on_the_results": {"notes": ["Within 1.5 eV of the Fermi level the density of states, per eV and atom and averaged over about 0.1 eV, is highest (1.69) at +1.10 eV. Within 1.5 eV of the Fermi level it is lowest (0.21) at −0.75 eV."]}, "run_times": {"this_property": ["Our DFT code, r²SCAN single point with density of states (8 atoms, 352 k-points, 2,280-point k-mesh for the density of states): 17 s on 16 vCPUs (AMD EPYC)."]}}